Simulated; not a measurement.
{"formula": "KTa(AsO4)2", "space_group": "C2/m", "property": "electric field gradients and quadrupole couplings", "method": {"name": "r²SCAN", "program": "dft", "known_error": "In our tests on 74 crystals, 83 quadrupole couplings of various elements lay typically 10% from the measured ones, and within 25% four times in five, though small ones can be far off."}, "notes": ["The gradients are for atoms at rest. Vzz is the tensor's principal value of largest size. A coupling is the size of eQVzz/h, for the isotope's tabulated quadrupole moment Q (Stone, IAEA, INDC(NDS)-0833, 2021). A site's number counts its element's sites in the structure's order.", "Spin–orbit coupling is left out, which can move the gradients at and beside Ta. In our tests it moved some heavy elements' by next to nothing, and Bi's in Bi₂Se₃ by over half.", "The remaining notes are on the crystal's structure and ground state.", "In a wide-gap oxide of Ti, V, Nb, Ta, Mo or W, the gap in r²SCAN is typically 0 to 15% below the measured edge of absorption, by our tests."], "caution": "Some of these results are doubtful; see the notes after them.", "values": {"sites": {"K": {"Vzz_1e21_V_per_m2": -1.86, "asymmetry": 0.19, "isotope": "39K", "quadrupole_coupling_size_MHz": 2.71, "highest_NQR_line_MHz": 1.36}, "Ta": {"Vzz_1e21_V_per_m2": -9.13, "asymmetry": 0.8, "isotope": "181Ta", "quadrupole_coupling_size_MHz": 700, "highest_NQR_line_MHz": 140}, "As": {"Vzz_1e21_V_per_m2": -13.1, "asymmetry": 0.17, "Vzz_axis": "towards a neighbouring O", "isotope": "75As", "quadrupole_coupling_size_MHz": 98.5, "highest_NQR_line_MHz": 49.5}, "O1": {"Vzz_1e21_V_per_m2": 12.0, "asymmetry": 0.06, "isotope": "17O", "quadrupole_coupling_size_MHz": 7.44, "highest_NQR_line_MHz": 2.23}, "O2": {"Vzz_1e21_V_per_m2": 15.0, "asymmetry": 0.03, "isotope": "17O", "quadrupole_coupling_size_MHz": 9.28, "highest_NQR_line_MHz": 2.78}, "O3": {"Vzz_1e21_V_per_m2": 12.1, "asymmetry": 0.07, "isotope": "17O", "quadrupole_coupling_size_MHz": 7.47, "highest_NQR_line_MHz": 2.24}}}, "structure": {"cell": {"a": 8.63, "b": 5.472, "c": 8.08, "beta": 93.88}, "sites": [["K", "2a", 0, 0, 0], ["Ta", "2c", 0, 0, 0.5], ["As", "4i", 0.3652, 0, 0.7134], ["O", "4i", 0.2227, 0, 0.5561], ["O", "4i", 0.3091, 0, 0.901], ["O", "8j", 0.0232, 0.2518, 0.3273]], "relaxed_in": "r²SCAN", "starting_structure": "a calculated one, made by putting other elements into a structure from the Materials Project or the Crystallography Open Database and relaxing it with the learned potential PET-OMat"}, "ground_state": {"method": "r²SCAN", "program": "dft", "energy_above_hull_meV_per_atom": 2, "magnetic_order": "none"}, "notes_on_the_results": {"notes": ["By Löwdin's projections, As's p orbital along the axis of Vzz holds 0.65 electrons, and the two across it 0.66 each on average. These counts move charge from anions to cations, so they compare only between sites with like neighbours, and to about 0.03 electron. In our tests an imbalance of under 0.2 electron followed the gradient poorly.", "Where the asymmetry is near 1, Vzz's sign and axis say little."]}, "run_times": {"this_property": ["r²SCAN single point with electric field gradients (12 atoms, 243 k-points): 15 s on 4 vCPUs (Intel Xeon).", "r²SCAN single point (12 atoms, 243 k-points): 33 s on 4 vCPUs (Intel Xeon).", "Together these used 3.2 vCPU-minutes."]}}